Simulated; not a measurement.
{"formula": "NiAl2Cl8", "space_group": "C2/c", "property": "altermagnetism and spin splitting", "method": {"name": "r²SCAN+U+rVV10 (U = 2.4 eV on Ni)", "program": "dft", "known_error": "Its classing of a given order agreed with a second analysis for all 137 antiferromagnets in our tests, so it is as sure as the calculated order and structure."}, "notes": ["These values belong to the calculated collinear order, which may well not be the real one, and another order would have others.", "The remaining notes are on the crystal's structure and ground state.", "In our tests on five chlorides and bromides, the gap in r²SCAN with a U was up to 1.5 eV too narrow.", "r²SCAN+U+rVV10 can choose the wrong magnetic order, or give one to a crystal that really has none."], "caution": "The crystal's structure or ground state is in some doubt; see the notes after the results.", "structure": {"cell": {"a": 16.759, "b": 7.471, "c": 11.476, "beta": 131.48}, "sites": [["Ni", "4e", 0, -0.0048, 0.25], ["Al", "8f", 0.0874, 0.251, 0.5342], ["Cl", "8f", 0.0721, 0.2248, 0.1924], ["Cl", "8f", 0.0861, 0.2424, 0.7218], ["Cl", "8f", 0.1561, 0.0112, 0.5229], ["Cl", "8f", 0.1628, 0.4877, 0.5546]], "relaxed_in": "r²SCAN+U+rVV10 (U = 2.4 eV on Ni)", "starting_structure": "a calculated one from the Materials Project"}, "values": {"is_altermagnet": false, "largest_spin_moment_within_a_sphere_μB": 1.68}, "ground_state": {"method": "r²SCAN+U+rVV10", "program": "dft", "energy_above_hull_meV_per_atom": 33, "magnetic_order": "antiferromagnetic", "kind_of_order_is_decided_in_this_method": false}, "notes_on_the_results": {"notes": ["In the calculated order, spins are opposed in all of the Ni–Ni pairs at 5.74 Å and in all at 7.27 Å. The real crystal's pattern can be another.", "It isn't an altermagnet, since an inversion takes one spin's atoms to the other's, which makes the two spins' bands the same at every k-point. None of the orders that were searched is one.", "The remaining notes are on the crystal's structure and ground state.", "Learned potentials relaxed some other structures of this formula and put them higher, and DFT didn't calculate them, so one may still be lower.", "The magnetic order is undecided, since the lowest states are too close to rank with confidence."]}}